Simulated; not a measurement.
{"formula": "Mg3Au", "space_group": "P6_3/mmc", "property": "Bader charges", "method": {"name": "r²SCAN, with Bader's analysis of the density", "program": "our DFT code", "known_error": "In our tests on over 100 crystals, our DFT code's and VASP's mean charges of an element differed by 0.01 e in the median, and by about 0.3 e at most, in perchlorates, where our DFT code's match a calculation with all the electrons."}, "notes": ["A Bader charge is not an oxidation state: in a salt it's usually smaller, and in an alloy it also counts how the atoms share the space.", "Our own script averages the atoms' charges, and gives any maximum of the density on a bond between two like atoms of a non-metal or metalloid to those atoms.", "Electrons between the atoms, as in an electride, count as an atom's unless the density has a maximum there.", "The values leave out spin–orbit coupling.", "The remaining notes are on the crystal's structure and ground state.", "A real form can lie above another if it is made at high pressure or temperature. DFT can also misrank two forms, as r²SCAN puts rutile above anatase, and hcp Co above bcc."], "caution": "The crystal's structure or ground state is in some doubt; see the notes after the results.", "structure": {"cell": {"a": 4.675, "c": 8.461}, "sites": [["Mg", "2b", 0, 0, 0.25], ["Mg", "4f", "1/3", "2/3", 0.5771], ["Au", "2c", "1/3", "2/3", 0.25]], "relaxed_in": "r²SCAN", "starting_structure": "a calculated one from the Materials Project"}, "values": {"mean_charges_e": {"Mg": 1.46, "Au": -4.37}, "mean_basin_volumes_Å3": {"Mg": 7.8, "Au": 56.7}}, "ground_state": {"method": "r²SCAN", "program": "our DFT code", "energy_above_hull_meV_per_atom": 19, "magnetic_order": "none"}, "notes_on_the_results": {"notes": ["The remaining notes are on the crystal's structure and ground state.", "The crystal lies 19 meV per atom above another structure of this formula, a measured one (COD 1510235) in space group P-3c1."]}, "run_times": {"this_property": ["Our DFT code, r²SCAN single point with Bader charges (8 atoms, 726 k-points): 14 s on 4 vCPUs (AMD EPYC)."]}}